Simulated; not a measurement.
{"formula": "La2O2S", "space_group": "P6_3/mmc", "property": "orbital make-up of the electronic states", "method": {"name": "r²SCAN, with Löwdin's projections of the states", "program": "our DFT code", "known_error": "In our tests on 61 crystals, our DFT code and VASP agreed within 0.05 eV on a centre and 1 point on a share nine times in ten, but another choice of orbitals often changes a share by 10 to 60% of itself, and typically moves a centre by 0.1 eV, or by 0.3 for an early metal's d and 0.7 for a metal's p."}, "notes": ["Our DFT code projects the states on free atoms' orbitals, made orthogonal by Löwdin's method, and our own script averages over energy, so counts and shares are approximate.", "A shell's centre is the mean energy of the middle 80% of its filled states, over all its element's atoms, and its marks are the means around their 10% and 90% points. Its count includes its share of the bonds, so a formally empty shell has one too.", "What a shell has below the lowest energy that is counted, as in the 2s bands of N, O and F, is left out, so its count can be short.", "Energies are from the valence-band top, and states are counted down to −12 eV. A shell may have gaps between its marks, so its centre is a mean and needn't be a level. Weight in a distant band can pull a mark far out, and the centre too.", "The shares of the highest filled and the lowest empty state are means over any states that are degenerate with them. Those within 0.3 eV can differ, since a flatter band nearby can outweigh that state.", "The rest of the states lies in shells that aren't named, such as most elements' outer s, or in no orbital, as between the atoms. Most metals' empty p shells aren't projected on, so their neighbours' counts and shares take in part of that weight.", "The d shell of La is wide enough to take in part of the neighbours' states, so its weight in the filled states can be too high.", "The f shell of La is empty in the free atom, so its count is mixed in from other states, and its weight in the filled states depends much on the projection.", "r²SCAN puts the empty f levels of La too low, so their share of the lowest empty states can be too high.", "The remaining notes are on the crystal's structure and ground state.", "The gap in r²SCAN is typically 20 to 30% too narrow, by our tests."], "structure": {"cell": {"a": 4.04, "c": 14.154}, "sites": [["La", "4f", "1/3", "2/3", 0.1084], ["O", "4f", "1/3", "2/3", 0.5632], ["S", "2b", 0, 0, 0.25]], "relaxed_in": "r²SCAN", "starting_structure": "a calculated one from the Alexandria database"}, "values": {"filled_shells": {"La 5d": {"electrons_per_atom": 1.3, "centre_eV": -2.32, "lower_mark_eV": -5.0, "upper_mark_eV": -0.9}, "La 4f": {"electrons_per_atom": 0.2, "centre_eV": -1.51, "lower_mark_eV": -2.7, "upper_mark_eV": -0.5}, "O 2p": {"electrons_per_atom": 4.7, "centre_eV": -2.16, "lower_mark_eV": -2.9, "upper_mark_eV": -1.0}, "S 3p": {"electrons_per_atom": 4.7, "centre_eV": -0.93, "lower_mark_eV": -2.2, "upper_mark_eV": -0.4}}, "shares_within_0.3_eV_of_the_valence_band_top_percent": {"S 3p": 77, "O 2p": 10, "La 5d": 6, "La 4f": 5, "the rest": 2}, "shares_within_0.3_eV_of_the_conduction_band_bottom_percent": {"La 5d": 58, "La 4f": 25, "O 2p": 6, "S 3p": 1, "the rest": 10}, "shares_of_the_highest_filled_state_percent": {"S 3p": 81, "O 2p": 9, "La 4f": 6, "La 5d": 2, "the rest": 2}, "shares_of_the_lowest_empty_state_percent": {"La 5d": 80, "La 4f": 11, "O 2p": 5, "the rest": 3}}, "ground_state": {"method": "r²SCAN", "program": "our DFT code", "energy_above_hull_meV_per_atom": 29, "magnetic_order": "none"}, "notes_on_the_results": {"notes": ["The remaining notes are on the crystal's structure and ground state.", "The crystal lies 29 meV per atom above another structure of this formula, a measured one (COD 2106402) in space group P-3m1."]}, "run_times": {"this_property": ["Our DFT code, r²SCAN single point with density of states (10 atoms, 147 k-points, 1,024-point k-mesh for the density of states): 8 s on 16 vCPUs (AMD EPYC)."]}}